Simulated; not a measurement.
{"formula": "Ag6Mo10O33", "space_group": "P-1", "property": "point defect", "of": {"defect": "Cl on O's site", "site": ["O", "2i", 0.0373, 0.6201, 0.6264]}, "method": {"name": "HSE06 supercell at one k-point, with the atoms held where r²SCAN left them after a search in PBEsol, and corrected for its size", "program": "VASP 6.6.1, with our DFT code for the band gap and the permittivities, and pydefect 0.10.1 for the correction"}, "notes": ["Only the nearest neighbours are listed, so longer bonds may be left out.", "The remaining notes are on the crystal's structure and ground state.", "r²SCAN puts Cu's and Ag's filled d levels too high, so such a compound's gap is typically 0.8 to 1.5 eV too narrow, and can close."], "caution": "Some of these results are doubtful; see the notes after them.", "values": {"host_band_gap_eV": 3.12, "stable_charges": [1, 0, -1], "transition_levels": [{"charges": "+1/0", "above_valence_band_eV": 1.44, "below_conduction_band_eV": 1.68}, {"charges": "0/-1", "above_valence_band_eV": 2.91, "below_conduction_band_eV": 0.21}]}, "structure": {"cell": {"a": 7.527, "b": 8.18, "c": 11.269, "alpha": 83.68, "beta": 77.36, "gamma": 74.75}, "sites": [["Ag", "2i", 0.1606, 0.478, 0.2098], ["Ag", "2i", 0.347, 0.0146, 0.2474], ["Ag", "2i", 0.494, 0.4472, 0.7621], ["Mo", "2i", 0.0678, 0.7647, 0.5074], ["Mo", "2i", 0.1505, 0.2041, 0.97], ["Mo", "2i", 0.182, -0.0007, 0.6842], ["Mo", "2i", 0.2904, 0.797, 0.9836], ["Mo", "2i", 0.4348, 0.2281, 0.4922], ["O", "1a", 0, 0, 0], ["O", "2i", 0.0302, 0.0115, 0.3764], ["O", "2i", 0.0373, 0.6201, 0.6264], ["O", "2i", 0.0993, 0.1713, 0.7742], ["O", "2i", 0.1054, 0.6686, 0.0218], ["O", "2i", 0.1787, 0.2122, 0.1181], ["O", "2i", 0.1778, 0.6512, 0.3814], ["O", "2i", 0.1864, 0.1756, 0.5188], ["O", "2i", 0.215, 0.8273, 0.7879], ["O", "2i", 0.2574, 0.3539, 0.8887], ["O", "2i", 0.2937, 0.8242, 0.5303], ["O", "2i", 0.327, 0.8006, 0.1301], ["O", "2i", 0.3484, 0.0065, 0.9208], ["O", "2i", 0.3915, 0.3826, 0.5917], ["O", "2i", 0.4049, 0.3306, 0.3531], ["O", "2i", 0.4432, 0.0148, 0.6216], ["O", "2i", 0.4839, 0.6509, 0.9147]], "relaxed_in": "r²SCAN", "starting_structure": "a calculated one from the Materials Project"}, "ground_state": {"method": "r²SCAN", "program": "our DFT code", "energy_above_hull_meV_per_atom": 15, "magnetic_order": "none"}, "notes_on_the_results": {"notes": ["Charges from +1 to −1 were calculated, in a supercell of 98 atoms whose images lie 9.5 Å apart. There, at one mean-value k-point, away from Γ, VASP relaxed twelve defect structures with PBEsol, and then, with r²SCAN, the best at each charge that the defect held. A relaxation stops, often at its first step in the second functional, once it is predicted to gain under 4 meV more in the first or 8 meV in the second, and that gain is counted. One that runs out of steps may have up to 50 meV left. The size correction (after Kumagai and Oba) uses a static permittivity of 12 to 30 by axis. Of three sites it is on the one that is lowest at a charge of +1, by 0.16 and 2.23 eV in PBEsol. Its other charges were started only there, and on another site its levels may differ. Of the 17 sites that O has, only three were calculated.", "VASP then ran HSE06 on three of the defect's structures and on the perfect cell, with the atoms held. Those are the states that were stable in r²SCAN or might become so, and the hybrid hasn't tested any other charge. The valence-band top is the perfect cell's highest level, moved by r²SCAN's step from its k-point to the true top, and the gap of 3.1 eV is HSE06's by our DFT code.", "As the Fermi level rises through the gap, the defect's charge goes from +1 to 0, then −1. (+1/0) lies 1.44 eV above the valence-band top and 1.68 eV below the conduction-band bottom. (0/−1) lies 2.91 eV above the valence-band top and 0.21 eV below the conduction-band bottom.", "Counting from the valence-band top, the study from r²SCAN's energies, in the same gap, has (+1/0) at 1.62 eV; (0/−1) at 2.72 eV.", "At a charge of +1, it has 1 Mo at 2.32 Å and 1 Ag at 2.54 Å, where O had 1 Mo at 1.71 Å and 1 Ag at 2.32 Å, and lies 0.4 Å off the site. At a charge of 0, with one unpaired electron and 80% of the atoms' spin on one Mo, it has 1 Mo at 2.35 Å, 1 Ag at 2.50 Å and 1 O at 2.84 Å, where O had 1 Mo at 1.71 Å, 1 Ag at 2.32 Å and 1 O at 2.83 Å, and lies 0.4 Å off the site. At a charge of −1, it has 1 Mo at 2.39 Å, 1 Ag at 2.48 Å and 1 O at 2.87 Å, where O had 1 Mo at 1.71 Å, 1 Ag at 2.32 Å and 1 O at 2.83 Å, and lies 0.3 Å off the site.", "At a charge of 0, HSE06 leaves a force of 0.8 eV/Å, net of any in the perfect cell, on an atom, so that state might gain up to some tenths of an eV by relaxing.", "In the study in r²SCAN, the last electron at a charge of −1 is bound hardly more deeply, if at all, than one that traps itself in the perfect crystal, which gains 0.36 eV with its self-interaction avoided. So it may belong or pass to the host, and that charge may not be stable. In such a compound of Mo, HSE06's gap may be too wide as well as too narrow, and the levels' depths err with it."], "on_the_method": {"known_error": "Twenty donors' levels were 0.13 eV from measured ones on average, but the eight deeper than 0.1 eV were 0.3 off and the worst 1.2."}}, "run_times": {"this_property": ["Our DFT code, r²SCAN single point (49 atoms, 18 k-points): 11 s on 16 vCPUs (AMD EPYC).", "Our DFT code, HSE06 single point with band energies (49 atoms, 18 k-points, bands at 4 k-points): 8.1 min on 32 vCPUs (AMD EPYC).", "Our DFT code, r²SCAN single point with band energies (49 atoms, 32 k-points, bands at 4 k-points): 18 s on 16 vCPUs (AMD EPYC).", "Our DFT code, r²SCAN DFPT Γ-point phonons, permittivity and Born charges with their ground state (49 atoms, 32 k-points, further k-points of its own for the field's response): 8.8 min on 16 vCPUs (AMD EPYC).", "Our DFT code, r²SCAN DFPT Γ-point phonons with their ground state (49 atoms, 96 k-points): 34 min on 16 vCPUs (AMD EPYC).", "pydefect, finite-size charge corrections, 13 runs: 2 to 4 s each on 4 vCPUs, summing to 45 s.", "Its runs, timed or not, include those on the perfect crystal, and the semilocal search for the defect's structures."]}}